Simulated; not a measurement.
{"formula": "YBi2NiO6", "space_group": "R3", "property": "altermagnetism and spin splitting", "method": {"name": "r²SCAN+U (U = 2.4 eV on Ni)", "program": "dft", "known_error": "Its classing of a given order agreed with a second analysis for all 137 antiferromagnets in our tests, so it is as sure as the calculated order and structure."}, "notes": ["These values belong to the calculated collinear order, which may well not be the real one, and another order would have others.", "The values leave out spin–orbit coupling.", "The remaining notes are on the crystal's structure and ground state.", "In our tests on oxides of divalent Mn or Ni, the gap in r²SCAN with a U was mostly too narrow, by up to 1.8 eV.", "r²SCAN+U can choose the wrong magnetic order, or give one to a crystal that really has none."], "caution": "The crystal's structure or ground state is in some doubt; see the notes after the results.", "structure": {"cell": {"a": 5.719, "c": 14.776}, "sites": [["Y", "3a", 0, 0, 0], ["Bi", "3a", 0, 0, 0.2144], ["Bi", "3a", 0, 0, 0.7256], ["Ni", "3a", 0, 0, 0.5113], ["O", "9b", 0.0155, 0.726, 0.6058], ["O", "9b", 0.0207, 0.4038, 0.778]], "relaxed_in": "r²SCAN+U (U = 2.4 eV on Ni)", "starting_structure": "a calculated one from the Alexandria database"}, "values": {"is_altermagnet": false, "largest_spin_moment_within_a_sphere_μB": 1.74}, "ground_state": {"method": "r²SCAN+U", "program": "dft", "energy_above_hull_meV_per_atom": 143, "magnetic_order": "antiferromagnetic", "kind_of_order_is_decided_in_this_method": false}, "notes_on_the_results": {"notes": ["In the calculated order, spins are parallel out to 5.72 Å, and opposed in all of the Ni–Ni pairs at 5.93 Å and in all at 8.24 Å. The real crystal's pattern can be another.", "It isn't an altermagnet, since a translation takes one spin's atoms to the other's, which makes the two spins' bands the same at every k-point. None of the orders that were searched is one.", "The remaining notes are on the crystal's structure and ground state.", "The magnetic order is undecided, since the lowest states are too close to rank with confidence.", "The gap depends on the order: in r²SCAN+U and on the same k-points, another state, with a net moment of 3.0 μB per formula unit, has a gap that is 0.06 eV narrower."]}}